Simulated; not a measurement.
{"step": "cyclo[C(CCH)CHCH(O)CHCHCH]* → cyclo[C(CC)CHCH(O)CHCHCH]* + H*", "face": "Mo(111)", "about": "Part of a network of reactions for the thermal atomic layer deposition of Mo on itself. The slab was cut from the crystal at rev-vdW-DF2's lattice (a = 3.149 Å), and is 9.7 Å thick, with its lowest 50% of atoms held. In rev-vdW-DF2 its surface energy is 8% above that of the lowest face that was tried, (110). In rev-vdW-DF2's tests of this slab with Cl, CO and an adatom, a finer k-mesh than the energies' moved an energy of adsorption by up to 0.03 eV (1.5%), a wider cell (where the site was the same) by 0.010 eV (0.6%), and more held layers by 0.06 eV (3.7%), where the percentages are of those energies' mean size.", "method": "Plane-wave PAW DFT in our DFT code. rev-vdW-DF2 made the structures and vibrations, from starts that learned potentials proposed, and r²SCAN+rVV10, optB88-vdW and RPBE are single points on those structures. optB88-vdW is close kin to rev-vdW-DF2, so their agreement shows little, and RPBE has no dispersion, so it binds large fragments too weakly. A star marks what is adsorbed. Each fragment is alone in its cell on a clean face, where a film that grows is crowded and rough. Energies are electronic, with no zero-point energy unless they say so. The slab is Mo84, with its lowest 42 atoms held, in a cell of 1.20 nm² by 27.5 Å, with a dipole correction. Its k-mesh is 2×2 shifted for structures and 3×3 shifted for energies, which are extrapolated from a Gaussian smearing of 0.2 eV. Each energy had a search for lower electronic states. rev-vdW-DF2's also tested for a magnet, and the other methods have spin only where it found one. Wavenumbers are with the slab held still, so by the reduced mass the stretch of a bond to one of its atoms is too low, by up to about half where that atom is much the lighter. Reactants and products are each at their lowest found, and apart, from runs that aren't among those timed here. Atoms count as bonded within 1.22 times the sum of their covalent radii plus 0.1 Å, and hollows of different stacking aren't told apart.", "search": "The learned potential PET-MAD began 18 scans and 40 guesses with the bonds half made, and refined the lowest, which it also tried at 24 other places. Another learned potential climbed from 32 copies of the lowest tops. DFT tried 3 of the lowest paths, and a lower one may exist. Moves between sites and conformers are taken to be faster than the step. One calculator jumped between all these structures, which is the likely cause of any warning on its trajectory's energy.", "known_errors": ["Against 15 barriers of small molecules on Ru, Rh, Ir and NiAl, derived from measurements (three are those of functionals that match molecular beams, one of them RPBE), the mean absolute error was 0.41 eV (46% of the mean size) in rev-vdW-DF2, 0.50 (55%) in r²SCAN+rVV10, 0.35 (39%) in optB88-vdW and 0.16 (18%) in RPBE. On average rev-vdW-DF2 put the 7 from the gas 0.56 eV (77%) too low, the 5 splittings on the surface 0.29 eV (31%) too low and the 3 recombinations 0.28 eV (22%) too high. In rev-vdW-DF2, 29 differences between them of over 0.2 eV (0.87 on average) were 58% off, and 86% had the right sign. So rev-vdW-DF2 missed our pass mark (0.2 eV and 25%, with differences under 50% off and 85% right in sign). RPBE met it. Trends between faces are barely tested. No measured case had a halogen, a precursor or a large ligand, or was on Mo or a silicide.", "A random 162 steps were searched again on PET-MAD alone, about three times as hard and from another seed. In rev-vdW-DF2 its top was over 0.1 eV lower (about 14% of a typical barrier) in 24, and that much higher in 11. Only 10 of the lower ones were converged saddles that lead to the products, and those were at most 0.5 eV lower.", "As a test of the program alone, VASP made r²SCAN+rVV10 single points on the same structures for 1099 steps of smaller fragments without spin. Its barriers differed from our DFT code's by a mean 0.004 eV (0.6% of their mean size), and by at most 0.03."], "outcome": "The top is a saddle that was converged on DFT's forces, with a negative curvature along its mode. DFT relaxations from its two sides gave the structures before and after it. Those could stop at 0.05 eV/Å, so either may be a shelf and no true minimum.", "top_above_the_reactants_eV": {"rev-vdW-DF2": 0.36, "r²SCAN+rVV10": 0.29, "optB88-vdW": 0.38, "RPBE": 0.41, "range": "0.12 eV, 33% of their mean size (0.09 eV without RPBE)"}, "reaction_energy_eV": {"rev-vdW-DF2": -0.55, "r²SCAN+rVV10": -0.64, "optB88-vdW": -0.58, "RPBE": -0.6, "range": "0.09 eV, 15% of their mean size (0.09 eV without RPBE)", "signs": "agree"}, "rates": {"about": "By transition-state theory, at kT/h over the highest in free energy of the top and the two sides, with no tunnelling, diffusion or count of equivalent paths. Where two fragments meet, a constant is per site, and is to be multiplied by both coverages. The adsorbate's atoms vibrate harmonically on a rigid slab, with imaginary modes and those under 50 cm⁻¹ raised to that, which understates the entropy of what is loosely bound.", "°C": [200, 300, 400], "forward": {"rev-vdW-DF2_zero_point_change_to_the_top_eV": -0.15, "rev-vdW-DF2_prefactor_over_the_top_at_300_°C_per_s": "1.1e+13", "log10_rate_constant_per_s": {"rev-vdW-DF2": [10.6, 11.1, 11.5], "r²SCAN+rVV10": [11.4, 11.8, 12.0], "optB88-vdW": [10.5, 11.0, 11.4], "RPBE": [10.1, 10.7, 11.1], "range": [1.3, 1.1, 0.9], "range_without_RPBE": [0.9, 0.8, 0.6]}}, "backward": {"rev-vdW-DF2_zero_point_change_to_the_top_eV": -0.04, "rev-vdW-DF2_prefactor_over_the_top_at_300_°C_per_s": "6.1e+12", "log10_rate_constant_per_s": {"rev-vdW-DF2": [3.4, 5.1, 6.3], "r²SCAN+rVV10": [3.3, 5.0, 6.2], "optB88-vdW": [3.0, 4.7, 6.0], "RPBE": [2.4, 4.3, 5.6], "range": [1.0, 0.8, 0.7], "range_without_RPBE": [0.4, 0.4, 0.3]}}}, "in_rev-vdW-DF2": {"apart": {"cyclo[C(CCH)CHCH(O)CHCHCH]*": "C to 4 Mo (×2); C to 1 Mo (×4); O to 1 Mo; C to 2 Mo", "cyclo[C(CC)CHCH(O)CHCHCH]*": "C to 4 Mo; C to 3 Mo; C to 1 Mo (×4); O to 1 Mo; C to 2 Mo", "H*": "H to 2 Mo"}, "along_the_path": {"before": {"eV_against_the_top_on_the_structures_mesh": -0.33, "parting_C1–H2_Å": 1.14, "bonded": "C to 4 Mo; H to 1 Mo; C to 3 Mo; C to 2 Mo (×2); C to 1 Mo (×3); O to 2 Mo"}, "top": {"eV_against_the_top_on_the_structures_mesh": 0.0, "parting_C1–H2_Å": 1.44, "bonded": "C to 4 Mo; H to 1 Mo; C to 3 Mo; C to 2 Mo (×2); C to 1 Mo (×3); O to 2 Mo"}, "after": {"eV_against_the_top_on_the_structures_mesh": -0.78, "parting_C1–H2_Å": 2.61, "bonded": "C to 4 Mo; H to 2 Mo; C to 3 Mo; C to 2 Mo (×2); C to 1 Mo (×3); O to 2 Mo"}}, "at_the_top": {"bonds_to_the_slab_Å": {"C1–Mo(s)": [2.2, 2.24, 2.32, 2.4], "H2–Mo(s)": [1.82], "C3–Mo(s)": [2.33, 2.34, 2.35], "C4–Mo(s)": [2.35, 2.46], "C5–Mo(s)": [2.46, 2.5], "C7–Mo(s)": [2.21], "C9–Mo(s)": [2.65], "O13–Mo(s)": [2.07, 2.15], "C14–Mo(s)": [2.17]}, "own_bonds_Å": {"C1–C3": 1.48, "C3–C4": 1.46, "C4–C5": 1.47, "C5–C7": 1.44, "C7–C9": 1.42, "C9–C11": 1.53, "C11–O13": 1.47, "C4–C14": 1.47, "C11–C14": 1.51}, "bader_charge_e": -2.77, "bader_charges_e": {"C1": -0.73, "C3": -0.49, "C4": -0.13, "C5": -0.21, "C7": -0.19, "C9": -0.16, "C11": 0.45, "O13": -1.07, "C14": -0.24}, "work_function_eV": {"clean": 4.27, "with_it": 3.95}, "d_band_centre_of_the_bonded_atoms_when_clean_eV": -0.15, "largest_move_of_a_slab_atom_Å": 0.16, "wavenumbers_cm-1": "896i 125 155 222 239 286 292 323 366 381 442 454 470 491 513 548 571 607 651 683 708 735 769 809 816 859 914 960 991 1075 1120 1176 1206 1228 1251 1299 1313 1357 1400 1590 2861 2966 2997 3035 3045", "structure_Å": "C1 0.00 0.00 0.57; H2 0.52 -1.23 1.10; C3 -1.41 -0.23 0.97; C4 -2.38 0.64 1.63; C5 -3.73 0.07 1.75; H6 -3.77 -0.99 2.02; C7 -4.80 0.91 2.21; H8 -5.66 0.45 2.72; C9 -4.73 2.32 2.04; H10 -5.55 2.90 2.49; C11 -3.36 2.98 2.15; H12 -3.33 3.42 3.17; O13 -3.23 4.17 1.29; C14 -2.18 2.06 1.96; H15 -1.31 2.28 2.60; Mo(s) -0.45 -0.40 -1.59; Mo(s) 1.29 1.60 -0.66; Mo(s) 1.95 -0.86 0.05; Mo(s) -1.21 1.90 0.03; Mo(s) -3.07 0.07 -0.66; Mo(s) -2.04 -2.28 0.05; Mo(s) -5.48 0.64 0.13; Mo(s) -2.17 4.42 -0.57; Mo(s) -4.73 4.89 0.06"}}, "run_times": ["a search for a fragment's poses with the learned potential PET-MAD (99 atoms): 2,981 s on 16 vCPUs (Intel Xeon).", "a search for a step's saddles with the learned potential PET-MAD (99 atoms): 917 s on 16 vCPUs (Intel Xeon).", "rev-vdW-DF2 search for a saddle and its ends in our DFT code, with the learned potential PET-MAD choosing the steps (99 atoms): 1,047 s on 16 vCPUs (AMD EPYC).", "rev-vdW-DF2 relaxation of a slab in our DFT code (84 atoms): 71 s on 16 vCPUs (Intel Xeon).", "rev-vdW-DF2 single point on a slab in our DFT code, with a search for lower electronic states, 3 runs (84 to 99 atoms): 73 to 969 s each on 16 vCPUs (AMD EPYC, Intel Xeon).", "r²SCAN+rVV10 single point on a slab in our DFT code, with a search for lower electronic states, 2 runs (84 to 99 atoms): 220 to 515 s each on 16 vCPUs (AMD EPYC, Intel Xeon).", "optB88-vdW single point on a slab in our DFT code, with a search for lower electronic states, 2 runs (84 to 99 atoms): 70 to 635 s each on 16 vCPUs (AMD EPYC, Intel Xeon).", "RPBE single point on a slab in our DFT code, with a search for lower electronic states, 2 runs (84 to 99 atoms): 80 to 170 s each on 16 vCPUs (AMD EPYC, Intel Xeon).", "searches for saddles and their ends with a learned potential, and not DFT (99 atoms): 26 s on one shared H100.", "rev-vdW-DF2 force constants of an adsorbate by finite differences in our DFT code, 3 runs (99 atoms): 822 to 1,065 s each on 16 vCPUs (AMD EPYC, Intel Xeon)."]}